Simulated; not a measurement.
{"formula": "BaCaZn2Si2", "space_group": "P-3m1", "property": "relaxed structure and formation energy", "method": {"name": "r²SCAN", "program": "dft", "known_error": "On alloys and other crystals with few anions or none in our tests, it missed measured formation enthalpies by 0.05 eV per atom and volumes by 1.5% on average. Its competing phases and elements may have used one too. Put on one zero, their energies agreed within 0.13 meV per atom in nine of ten, but about one magnetic run in fifty ended in another state."}, "notes": ["A learned potential took the relaxation's first steps, and DFT finished it. No distortion of lower symmetry was looked for, except any that an order of spins or orbitals brings, so the crystal may be unstable against one.", "The hull is built from a list of measured and predicted phases of these elements, in the same method. Most of those were relaxed by a learned potential and then loosely by DFT, which in a few left the potential's cell as it was.", "The states at the Fermi level are averaged over about 0.1 eV.", "The formation energy is relative to bcc Ba, fcc Ca, hcp Zn and diamond Si.", "Our list of phases has no other structure of this formula, so none was compared."], "structure": {"cell": {"a": 4.282, "c": 8.975}, "sites": [["Ba", "1a", 0, 0, 0], ["Ca", "1b", 0, 0, 0.5], ["Zn", "2d", "1/3", "2/3", 0.2811], ["Si", "2d", "1/3", "2/3", 0.727]], "relaxed_in": "r²SCAN", "before_relaxation": {"source": "a calculated one from the Open Quantum Materials Database", "space_group": "P-3m1", "cell": {"a": 4.304, "c": 8.939}, "sites": [["Ba", "1a", 0, 0, 0], ["Ca", "1b", 0, 0, 0.5], ["Zn", "2d", "1/3", "2/3", 0.2803], ["Si", "2d", "1/3", "2/3", 0.7265]]}}, "values": {"formation_energy_eV_per_atom": -0.498, "energy_above_hull_meV_per_atom": 1, "cohesive_energy_eV_per_atom": 3.23, "band_gap_eV": 0.0, "states_at_fermi_level_per_eV_per_atom": 0.19, "unenhanced_sommerfeld_coefficient_mJ_per_K2_per_mol_of_atoms": 0.46, "density_g_per_cm3": 4.25, "volume_Å3_per_atom": 23.75, "magnetic_order": "none", "dimensions_of_bonding": 3, "is_polar": false, "nearest_neighbours_Å": {"Zn–Si": 2.47, "Ca–Zn": 3.16, "Ba–Si": 3.48}, "neighbours": {"Ba": "6 Si at 3.48 Å, 6 Zn at 3.53 Å and 6 Ba at 4.28 Å", "Ca": "6 Zn at 3.16 Å and 6 Si at 3.20 Å", "Zn": "3 Si at 2.47 Å, 3 Ca at 3.16 Å and 3 Ba at 3.53 Å", "Si": "3 Zn at 2.47 Å, 3 Ca at 3.20 Å and 3 Ba at 3.48 Å"}, "lowest_mixture_of_other_formulas": [{"formula": "BaZnSi", "space_group": "P6_3/mmc", "share_of_atoms": 0.5, "formation_energy_eV_per_atom": -0.468, "structure_is_from": "the Materials Project"}, {"formula": "CaZnSi", "space_group": "P6_3/mmc", "share_of_atoms": 0.5, "formation_energy_eV_per_atom": -0.53, "structure_is_from": "the Materials Project"}], "energy_above_that_mixture_meV_per_atom": 1}, "notes_on_the_results": {"notes": ["The relaxed crystal is itself among the listed phases, one from OQMD.", "No lower state came from starting with parallel spins.", "It has no gap, as the valence and conduction bands overlap, by at least 0.57 eV."]}, "run_times": {"relaxation_and_ground_state": ["The learned potential PET-MAD, first guess at the structure, which DFT may not use (6 atoms): 17 s on 4 vCPUs (Intel Xeon).", "r²SCAN single point, 5 runs (6 atoms): from 7 s (243 k-points, spin-polarised, light settings) to 15 s (882 k-points) on 4 vCPUs (AMD EPYC), summing to 55 s.", "r²SCAN relaxation (6 atoms, 375 k-points, 5 steps): 12 s on 4 vCPUs (AMD EPYC).", "r²SCAN single point with band energies, 3 runs (6 atoms, 405 k-points): from 14 s (bands at 38 k-points) to 23 s (bands at 208 k-points) on 4 vCPUs (AMD EPYC), summing to 52 s.", "r²SCAN single point with band energies (6 atoms, 405 k-points, bands at 582 k-points): 12 s on 16 vCPUs (AMD EPYC).", "Together these used 12 vCPU-minutes."]}}